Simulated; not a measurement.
{"formula": "Rb4NaCe3O8", "space_group": "R-3m", "property": "magnetic ground state among collinear orders", "method": {"name": "r²SCAN+U (U = 1 eV on Ce)", "program": "dft", "known_error": "On oxides and halides of Ce and uranium we have tested it on only two measured magnets, which are too few to give its error."}, "notes": ["The moments are spins alone, and a site's is that within a sphere whose radius is about 0.4 of its atom's shortest bond.", "The polarisation is averaged over about 0.1 eV.", "The moment on Ce is the spin alone, without the orbital moment, which opposes the spin and is usually larger."], "caution": "Some of these results are doubtful; see the notes after them.", "structure": {"cell": {"a": 7.186, "c": 19.448}, "sites": [["Rb", "3a", 0, 0, 0], ["Rb", "9e", 0.5, 0, 0], ["Na", "3b", 0, 0, 0.5], ["Ce", "9d", 0.5, 0, 0.5], ["O", "6c", 0, 0, 0.2284], ["O", "18h", 0.1519, 0.8481, 0.1076]], "relaxed_in": "r²SCAN+U (U = 1 eV on Ce)", "starting_structure": "a calculated one from the Alexandria database"}, "values": {"magnetic_order": "ferromagnetic", "kind_of_order_is_decided_in_this_method": false, "net_moment_μB_per_formula_unit": 1.0, "magnetisation_T": 0.04, "site_moments_μB": {"Ce": 0.34}, "spin_polarisation_at_fermi_level_percent": 100, "whole_band_gap_of_the_insulating_spin_eV": 3.41, "list_of_orders": [{"order": "parallel spins", "energy_meV_per_magnetic_atom": 0}, {"order": "spins opposed in none of the Ce–Ce pairs at 3.59 Å, none at 6.22 Å and all at 6.81 Å", "energy_meV_per_magnetic_atom": 0.0}, {"order": "spins opposed in 1/3 of the Ce–Ce pairs at 3.59 Å, 2/3 at 6.22 Å and 2/3 at 6.81 Å", "energy_meV_per_magnetic_atom": 3.9}, {"order": "spins opposed in 2/3 of the Ce–Ce pairs at 3.59 Å, 1/3 at 6.22 Å and 1/3 at 6.81 Å", "energy_meV_per_magnetic_atom": 8.9}]}, "ground_state": {"method": "r²SCAN+U", "program": "dft", "energy_above_hull_meV_per_atom": 12}, "notes_on_the_results": {"notes": ["By their coarse meshes of k-points, the list's energies can be several meV off.", "The magnetic order is undecided, since the lowest states are too close to rank with confidence. One of them has opposed spins and no net moment, and the values are for another.", "This is the lowest state found from seven collinear starts. The list's distances and energies, per Ce, are from rougher runs with fewer k-points, on the structure relaxed from parallel spins. With the full k-points, and relaxed only where that promised a gain, the best other state lies within 0.1 meV per Ce of it. The list leaves out further states, from +9.0 up.", "The electrons with a U may settle in several states, and this is the lowest that a search found in this cell.", "The ground state's Fermi level lies less than 0.1 eV above a gap of about 2.2 eV, with 1 electron between them for every 16 atoms, and about 0.1 eV below a gap of about 0.7 eV, with 2 holes between them for every 16 atoms. It is a half-metal, with its gap in the minority spin.", "The crystal comes out as a metal with its U, which suits insulators: a U favours moments, and an order of charges or orbitals that would open a gap can be missed."]}}